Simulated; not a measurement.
{"formula": "HfTi2NbC4", "space_group": "P2/m", "property": "optical response and colour of a metal", "method": {"name": "r²SCAN", "program": "dft", "known_error": "In our tests on 21 metals, its reflectance near 633 nm missed the measured one by 4 percentage points in the median, but by 19 to 28 in copper, TiN and AuAl₂, and in an earlier test by 38 in VN."}, "notes": ["The spectrum is that of independent particles, without local fields or spin–orbit coupling. The free electrons' damping isn't calculated, but taken as 0.1 eV. The transitions between bands are smeared by 0.1 eV, and their lifetimes, which would smooth peaks and dips, are left out.", "A reflectance is a flat surface's at normal incidence, and the colour is that of its mirror reflection in daylight. They and ε are means over polarisations. The film is free-standing and has that mean ε, and the sunlight is AM1.5G. The sphere is far smaller than the wavelength, and a value for a range is a mean over photon energy.", "The lowest plasmon is taken as the first energy at which ε₁ rises through zero with an ε₂ under 2, or under 5 if that zero is sharp. The strongest peak of energy loss can lie far higher. Over 8 eV ε₁ often grazes zero, so the plasmon can be many eV wide, and another zero could have counted. Its energy hasn't been tested against measurement."], "values": {"unscreened_plasma_energy_of_free_electrons_eV": 5.15, "least_unscreened_plasma_energy_over_polarisations_eV": 5.05, "polarisation_of_plasmon_and_onset": "none, as they are those of the mean ε", "lowest_plasmon_eV": 22.7, "interband_onset_eV": null, "reflectance_percent": {"450 nm": 45, "550 nm": 44, "633 nm": 42, "650 nm": 41}, "permittivity_at_633_nm": {"ε1": 12, "ε2": 13}, "interband_ε2": {"0.5 eV": 11, "0.75 eV": 7.5, "1 eV": 7.3, "1.25 eV": 7.6, "1.5 eV": 7.9, "2 eV": 13, "3 eV": 17, "5 eV": 11}, "colour_CIELAB": {"L*": 72, "a*": -2, "b*": -1, "C*": 2}, "sunlight_absorbed_by_an_opaque_piece_percent": 52, "daylight_through_a_10_nm_film_percent": 27, "width_of_hyperbolic_range_eV": 0.0, "absorption_of_a_small_sphere_in_water_um2_per_um3": {"400 to 700 nm": 9.8, "700 to 1350 nm": 9.1}, "mean_interband_ε2_from_800_to_2500_nm": 7.8}, "structure": {"cell": {"a": 5.431, "b": 3.15, "c": 5.459, "beta": 109.51}, "sites": [["Hf", "1a", 0, 0, 0], ["Ti", "1e", 0.5, 0.5, 0], ["Ti", "1g", 0.5, 0, 0.5], ["Nb", "1f", 0, 0.5, 0.5], ["C", "2m", 0.2571, 0, 0.7487], ["C", "2n", 0.2595, 0.5, 0.2573]], "relaxed_in": "r²SCAN", "starting_structure": "a calculated one from the Alexandria database"}, "ground_state": {"method": "r²SCAN", "program": "dft", "energy_above_hull_meV_per_atom": 27, "magnetic_order": "none"}, "notes_on_the_results": {"notes": ["The free electrons' plasma energy is 5.15 eV (5.3 at 24° from a, 5.1 at 43° from c and 5.1 along b). The mean ε₁ first rises through zero at 1.22 eV, but with an ε₂ of 9.0 that is too damped to count as a plasmon. The lowest zero that is sharp, or has little loss, is the plasmon at 22.70 eV.", "Up to 8 eV, the mean ε₂ of the transitions between bands has a local peak of 17 at 3.1 eV. It is already over 1 at 0.3 eV, the lowest energy that is looked at, so no onset is given. A clear window, in which it stays under 1 just above the plasmon, is looked for only where the plasmon lies under 5 eV.", "Between 0.5 and 5 eV, a small sphere of it in water absorbs with its most prominent peak at 1.16 eV, where its cross-section for each volume is 13 μm² per μm³ and ε is −2.2 + 8.8i for the polarisation that absorbs most. By 5 eV that cross-section has risen further, to 41. The sphere's plasmon needs ε₁ near −3.5 and a small ε₂.", "From 5.34 eV to 5.61 eV, ε₁ is negative for one polarisation and positive for another. But to count as hyperbolic it has to be larger in size than ε₂ in both, and no such range is 0.05 eV wide. Within that stretch it comes nearest at 5.52 eV, where ε is −0.26 + 10i at 33° from a and 0.30 + 11i along b."]}, "run_times": {"this_property": ["r²SCAN single point with independent-particle optics (8 atoms, 686 k-points, 91 bands, k·p interpolation between the k-points): 86 s on 4 vCPUs (AMD EPYC)."]}}